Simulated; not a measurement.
{"formula": "C4H14F6N2O6P2U2", "space_group": "P2_1/c", "property": "band gap", "method": {"name": "HSE06, without phonons or spin–orbit coupling", "program": "dft", "known_error": "We have no test on such magnets, and in our tests on four magnetic dioxides of actinides HSE06 missed the measured gap by 0.3 eV on average."}, "notes": ["Spin–orbit coupling, which is left out, splits a partly filled f shell, and may change this gap markedly.", "The remaining notes are on the crystal's structure and ground state.", "A partly filled 5f shell has several states in r²SCAN, and a calculation can end in one that is up to 0.1 eV per atom above the lowest, with another gap and another ranking of the magnetic orders.", "The ground state's moments on uranium are the spins alone, without the orbital moments that spin–orbit coupling brings. The real moments on uranium, and their order, may be quite different, or they may vanish.", "r²SCAN puts the filled 5f levels of uranium too high and the empty ones too low, so the real gap may be much wider than r²SCAN's.", "r²SCAN+rVV10 can choose the wrong magnetic order, or give one to a crystal that really has none."], "caution": "The crystal's structure or ground state is in some doubt; see the notes after the results.", "values": {"band_gap_eV": 3.37, "gap_type": "direct", "valence_top_at": "Γ", "conduction_bottom_at": "Γ", "least_direct_gap_eV": 3.37, "band_gap_with_spin_orbit_eV": null}, "structure": {"cell": {"a": 7.277, "b": 10.672, "c": 9.162, "beta": 103.76}, "sites": [["N", "4e", 0.0465, 0.1277, 0.0408], ["H", "4e", 0.0211, 0.5928, 0.6907], ["H", "4e", 0.0209, 0.6389, 0.3721], ["H", "4e", 0.1138, 0.2098, 0.0236], ["H", "4e", 0.1987, 0.6726, 0.6263], ["H", "4e", 0.2643, 0.02, -0.0078], ["H", "4e", 0.2882, 0.0514, 0.1871], ["H", "4e", 0.541, 0.1825, 1.0284], ["U", "4e", 0.2738, 0.0026, 0.5897], ["C", "4e", 0.0955, 0.597, 0.6009], ["C", "4e", 0.1901, 0.0258, 0.0824], ["P", "4e", 0.427, 0.2384, 0.8996], ["O", "4e", 0.2701, 0.1893, 0.4502], ["O", "4e", 0.3421, 0.1318, 0.7936], ["O", "4e", 0.4491, 0.6766, 0.1694], ["F", "4e", 0.0325, 0.6035, 0.9353], ["F", "4e", 0.1396, 0.5952, 0.2457], ["F", "4e", 0.403, 0.5619, 0.8898]], "relaxed_in": "r²SCAN+rVV10", "starting_structure": "a measured one from the Crystallography Open Database"}, "ground_state": {"method": "r²SCAN+rVV10", "program": "dft", "energy_above_hull_meV_per_atom": 68, "band_gap_eV": 0.94, "band_gap_with_spin_orbit_eV": 0.82, "magnetic_order": "ferromagnetic", "kind_of_order_is_decided_in_this_method": false}, "notes_on_the_results": {"notes": ["Both edges belong to the majority spin.", "HSE06 with spin–orbit coupling isn't set up here for magnets. The change that the coupling makes in r²SCAN+rVV10 would leave a gap of 3.25 eV, but what it does to this partly filled shell there needn't hold in HSE06.", "The remaining notes are on the crystal's structure and ground state.", "The magnetic order is undecided, since the lowest states are too close to rank with confidence.", "The gap depends on the order: in r²SCAN+rVV10 and on the same k-points, another state, with opposed spins and no net moment, has a gap that is 0.07 eV wider.", "The ground state's band edges weren't searched for again with spin–orbit coupling, so its gap with that may be too wide."]}, "run_times": {"this_property": ["HSE06 single point with band energies, 2 runs (72 atoms, 12 k-points, bands at 8 k-points, spin-polarised): 16 to 17 min each on 32 vCPUs (AMD EPYC).", "PBEsol+U single point, 2 runs (72 atoms, 4 k-points, spin-polarised): 53 s to 2.0 min each on 4 vCPUs (AMD EPYC).", "PBEsol+U search for the lowest filling of the orbitals (72 atoms, 4 k-points, spin-polarised, light settings): 6.0 min on 4 vCPUs (Intel Xeon).", "Together these used 18 vCPU-hours."]}}